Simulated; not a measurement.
{"formula": "PuB4", "space_group": "P4/mbm", "property": "magnetic ground state among collinear orders", "method": {"name": "r²SCAN", "program": "dft", "known_error": "On compounds of Ce, Yb and the actinides in our tests, it told rightly whether a magnet has a net moment or is an antiferromagnet in 29 of 41, and gave moments to 30 of 43 that have no magnetic order."}, "notes": ["The moments are spins alone, and a site's is that within a sphere whose radius is about 0.4 of its atom's shortest bond.", "A label such as B1 counts that element's sites, in the structure's order.", "The values with spin–orbit coupling rest on a further run, with no atom moved and the spins started along c. All the others leave it out.", "A partly filled 5f shell has several states in r²SCAN, and a calculation can end in one that is up to 0.1 eV per atom above the lowest, with another gap and another ranking of the magnetic orders. In our tests, r²SCAN's volumes for metals with moments on plutonium ran from 6% too small to 10% too large.", "The moments on plutonium are the spins alone, without the orbital moment, which opposes the spin and is usually as large or larger. The real moments on plutonium, and their order, may be quite different, and in many such metals they vanish. With five 5f electrons plutonium's real moment is about 1 μB at most, and with six it is zero, so a larger spin here doesn't mean a larger real moment.", "The fillings of the 5f orbitals in these states weren't compared, so some of the difference between them may not be a coupling of the spins.", "DFT can miss strong correlation in the 5f bands of plutonium, so the real states at the Fermi level may be quite different.", "r²SCAN can give a metal moments that are too large, or that the real one lacks, and can choose the wrong order."], "caution": "Some of these results are doubtful; see the notes after them.", "structure": {"cell": {"a": 7.116, "c": 4.039}, "sites": [["Pu", "4g", 0.1867, 0.6867, 0], ["B", "4e", 0, 0, 0.2019], ["B", "4h", 0.4123, 0.9123, 0.5], ["B", "8j", 0.038, 0.1765, 0.5]], "relaxed_in": "r²SCAN", "starting_structure": "a measured one from the Crystallography Open Database"}, "values": {"magnetic_order": "antiferromagnetic", "kind_of_order_is_decided_in_this_method": true, "net_moment_μB_per_formula_unit": 0.0, "site_moments_μB": {"Pu": [4.5, -4.5], "B1": [0.05, -0.05, 0.0]}, "with_spin_orbit": {"sizes_of_spin_moments_μB": {"Pu": 4.25}}, "without_it_on_the_same_k_points": {"sizes_of_spin_moments_μB": {"Pu": 4.5}}, "list_of_orders_from_another_structure_or_filling": [{"order": "the ground state's order (spins opposed in half of the Pu–Pu pairs at 3.68 Å, all at 3.76 Å and all at 4.06 Å)", "energy_meV_per_magnetic_atom": -195}, {"order": "spins opposed in all of the Pu–Pu pairs at 3.68 Å, none at 3.76 Å and all at 4.06 Å", "energy_meV_per_magnetic_atom": -145}, {"order": "spins opposed in none of the Pu–Pu pairs at 3.68 Å, none at 3.76 Å and all at 4.06 Å", "energy_meV_per_magnetic_atom": -130}, {"order": "spins opposed in half of the Pu–Pu pairs at 3.68 Å, none at 3.76 Å and none at 4.06 Å", "energy_meV_per_magnetic_atom": -106}, {"order": "parallel spins", "energy_meV_per_magnetic_atom": 0}]}, "measured": ["Measurements find no magnetic order, down to 4 K, by nuclear magnetic resonance, on a powder and a single crystal (Dioguardi et al., arXiv:1812.09202, 2018)."], "ground_state": {"method": "r²SCAN", "program": "dft", "energy_above_hull_meV_per_atom": 0}, "notes_on_the_results": {"notes": ["By their coarse meshes of k-points, the list's energies can be several meV off.", "The runs in the list of orders had another structure, spin state or filling of the orbitals than the ground state, so their energies don't measure the coupling of its spins.", "Spins are opposed in half of the Pu–Pu pairs at 3.67 Å and in all at 3.76 Å.", "This is the lowest state found from 11 collinear starts. The list's distances and energies, per Pu, are from rougher runs with fewer k-points, on the structure to which parallel spins first relaxed. With the two compared states relaxed and with the full k-points, this state lies 170 meV per Pu below parallel spins. The list leaves out further states, from −79 up.", "Parallel spins gain 29 meV per Pu by a distortion that changes the crystal's symmetry, to which an opposed order led, and the comparison allows for that. Much of that gain may come from another filling of the f orbitals, and not from the atoms' moves.", "In its magnetic order, a distortion shifts atoms by up to 0.01 Å, which is averaged out in the structure that is given."]}}